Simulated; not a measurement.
{"formula": "C12H16Br2CuN2O3", "space_group": "P-1", "property": "magnetic ground state among collinear orders", "method": {"name": "r²SCAN+rVV10", "program": "dft", "known_error": "On insulators without a U in our tests, it told rightly whether a magnet has a net moment or is an antiferromagnet in 124 of 135, missed measured ordered moments by 0.4 μB on average, and gave an order to 9 of 22 that really have none. Its competing phases and elements may have used any of our builds. Put on one zero, their energies agreed within 0.13 meV per atom in nine of ten, but about one magnetic run in fifty ended in another state."}, "notes": ["The moments are spins alone, and a site's is that within a sphere whose radius is about 0.4 of its atom's shortest bond.", "A label such as N1 counts that element's sites, in the structure's order.", "r²SCAN binds monovalent Cu in oxides too weakly against divalent Cu and the metal, by about 0.1 eV for each Cu atom in our test against measurement. So it makes Cu₂O unstable against CuO and Cu, though the real one is stable. r²SCAN binds monovalent Cu in halides too weakly against divalent Cu and the metal, by 0.3 to 0.5 eV for each Cu atom in our tests against measurement. So it makes the real CuCl, CuBr and CuI unstable, and halides with less Cu too stable.", "Without a U, the gap in r²SCAN+rVV10 of a compound with moments on an open d shell can be several times too narrow."], "caution": "Some of these results are doubtful; see the notes after them.", "structure": {"cell": {"a": 7.877, "b": 9.68, "c": 11.141, "alpha": 74.25, "beta": 71.51, "gamma": 76.37}, "sites": [["N", "2i", 0.0121, 0.4883, 0.257], ["N", "2i", 0.2024, 0.1932, 0.0453], ["H", "2i", 0.0465, 0.8426, 0.6284], ["H", "2i", 0.0989, 0.9303, 0.295], ["H", "2i", 0.0921, 0.958, 0.7536], ["H", "2i", 0.0988, 0.2402, 0.5215], ["H", "2i", 0.1831, 0.8403, 0.088], ["H", "2i", 0.2211, 0.6819, 0.3582], ["H", "2i", 0.2596, 0.5244, 0.6874], ["H", "2i", 0.3315, 0.3278, 0.8816], ["H", "2i", 0.3449, 0.3464, 0.5433], ["H", "2i", 0.3691, 0.2789, 0.2267], ["H", "2i", 0.37, 0.8839, 0.859], ["H", "2i", 0.3789, 0.574, 0.1067], ["H", "2i", 0.3563, 0.0791, 0.386], ["H", "2i", 0.4298, 0.472, 0.2527], ["H", "2i", 0.4516, 0.1325, 0.7527], ["H", "2i", 0.5012, 0.1628, 0.3907], ["Cu", "2i", 0.0929, 0.3501, 0.1412], ["C", "2i", 0.0502, 0.0379, 0.2426], ["C", "2i", 0.0672, 0.3163, 0.5843], ["C", "2i", 0.1103, 0.6414, 0.3479], ["C", "2i", 0.1459, 0.543, 0.2693], ["C", "2i", 0.1618, 0.0599, 0.1044], ["C", "2i", 0.1593, 0.4734, 0.6754], ["C", "2i", 0.2045, 0.3757, 0.5954], ["C", "2i", 0.2201, 0.9466, 0.0389], ["C", "2i", 0.3045, 0.2174, 0.9222], ["C", "2i", 0.3241, 0.9712, 0.9113], ["C", "2i", 0.3348, 0.4915, 0.1941], ["C", "2i", 0.3688, 0.1091, 0.8519], ["O", "2i", 0.0645, 0.1471, 0.2997], ["O", "2i", 0.3424, 0.3619, 0.1542], ["O", "2i", 0.4028, 0.1711, 0.3519], ["Br", "2i", 0.1911, 0.6207, 0.912], ["Br", "2i", 0.3117, 0.8374, 0.4898]], "relaxed_in": "r²SCAN+rVV10", "starting_structure": "a measured one from the Crystallography Open Database"}, "values": {"magnetic_order": "antiferromagnetic", "kind_of_order_is_decided_in_this_method": true, "net_moment_μB_per_formula_unit": 0.0, "site_moments_μB": {"N1": [0.05, -0.05], "N2": [0.05, -0.05], "Cu": [0.63, -0.63], "Br1": [0.09, -0.09]}, "list_of_orders": [{"order": "the ground state's order (spins opposed in none of the Cu–Cu pairs at 4.05 Å, all at 7.10 Å, all at 8.68 Å and all at 8.81 Å)", "energy_meV_per_magnetic_atom": -1.2}, {"order": "spins opposed in none of the Cu–Cu pairs at 4.05 Å, all at 7.10 Å, all at 8.68 Å and none at 8.81 Å", "energy_meV_per_magnetic_atom": -1.2}, {"order": "spins opposed in none of the Cu–Cu pairs at 4.05 Å, all at 7.10 Å, none at 8.68 Å and all at 8.81 Å", "energy_meV_per_magnetic_atom": -1.2}, {"order": "spins opposed in none of the Cu–Cu pairs at 4.05 Å, all at 7.10 Å, none at 8.68 Å and none at 8.81 Å", "energy_meV_per_magnetic_atom": -1.2}, {"order": "spins opposed in all of the Cu–Cu pairs at 4.05 Å, none at 7.10 Å, all at 8.68 Å and all at 8.81 Å", "energy_meV_per_magnetic_atom": -1.1}, {"order": "parallel spins", "energy_meV_per_magnetic_atom": 0}]}, "ground_state": {"method": "r²SCAN+rVV10", "program": "dft", "energy_above_hull_meV_per_atom": 206}, "notes_on_the_results": {"notes": ["By their coarse meshes of k-points, the list's energies can be several meV off.", "Spins are parallel out to 4.05 Å, and opposed in all of the Cu–Cu pairs at 7.10 Å and in all at 7.88 Å. The spins form alternating (1 0 −1) layers, 5.4 Å apart.", "This is the lowest state found from 17 collinear starts. The list's distances and energies, per Cu, are from rougher runs with fewer k-points, on the structure relaxed from parallel spins. With the full k-points, and relaxed only where that promised a gain, this state lies 1.2 meV per Cu below parallel spins. Relaxing this order promised next to no gain, so its structure is the one to which the parallel start relaxed. The list leaves out further states, from −1.1 up."]}}